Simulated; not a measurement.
{"film": "amorphous Ga–Zn oxide (Ga:Zn = 5:1)", "defect": "two H in an oxygen vacancy", "method": "Plane-wave PAW DFT in VASP 6.6.1, with the potentials In_d, Ga_d_GW, Zn, O and H, at 450 eV, in a periodic amorphous cell of about 72 metal atoms, made self-consistent at the one k-point (¼, ¼, ¼). Each run begins with a rough one in PBEsol, which in a charged cell gives a BRMIX warning, as it starts from neutral atoms. Every run is a single point at a structure that r²SCAN relaxed in our DFT code, in a cell that a learned potential had quenched. A defect's structure is a minimum from a search about one site. It needn't be the lowest there, nor its charge the stable one. The cell has one defect for about 100 O, and a uniform background cancels any charge. Its O are matched to the perfect film's by the least movement, which also names any vacant site, and a distance from the defect is from the nearest of that site and its H. r²SCAN and LAK are meta-GGAs, and HSE06 is a screened hybrid. A shift is a core electron's binding energy, as XPS sees it, less its element's mean in the perfect cell. An initial-state shift has no hole, and is that of the depth of r²SCAN's 1s level, for the metals too. A shift with the hole comes from the cost in total energy of taking an electron from one atom's O 1s, In 3d, Ga 2p or Zn 2p shell and out of the cell, while the valence electrons relax, without spin, and the atoms and the other core electrons are held. That cost less the 1s level's depth is set against its mean over eight O, or two atoms of that metal, drawn at random from the perfect cell, and the difference is added to the initial-state shift. A defect's cell is aligned with the perfect one on the levels of the half of the atoms that lie furthest from the defect. The atoms described are any hydroxyl's O, the nearest metal to any H on metal and, where electrons are trapped, the nearby metal or pair of metals whose spheres gain most s electrons in r²SCAN. Beside an H, those must also match the metals that hold the electrons in our DFT code. If that leaves no O or no metal, the most changed one is added, which is that within 4 Å whose 1s level the defect moves most, up or down. In, Ga and Zn count as bonded to O within 2.65, 2.35 and 2.5 Å, and to H within 2.45, 2.2 and 2.25, and H to O within 1.3.", "film's_making": "The film is modelled by 8 cubic, periodic and stoichiometric cells of 174 atoms, with no surface and no hydrogen of their own. A learned potential cooled each from a melt, at 10 K/ps from 1,900 to 700 K, at no pressure. r²SCAN relaxed the cells to zero pressure, though a cube keeps a shear stress of about 1 GPa, and aged them: it put a vacancy (neutral, and +2) or a proton at each O, or a hydride beside each metal atom, relaxed, undid that and relaxed again, and kept any form that was over 0.04 eV lower with no O–O or metal–metal bond. A wider search can still find lower ones. A sputtered or ALD film isn't made so, and its structure may differ.", "known_errors": "An initial-state shift can have the wrong sign beside a defect: in our first 450 or so defects, r²SCAN's hole added 0.4 to 1.0 eV at a hydroxyl, and took 0.3 to 1.0 eV from a metal with trapped electrons, 0.2 ± 0.1 from a hydride's metal and 0.1 ± 0.2 from an O beside a vacancy. Beside a charged defect that was alone, with no free carriers, the shifts would be roughly 0.2 eV higher for each positive charge and lower for each negative one, which can be 100% of them, and that isn't added. The few drawn atoms leave the zero of the shifts with a hole unsure by about 0.04 eV, or 8% of a shift of 0.5 eV. In five defects' cells, a cutoff of 600 eV or four k-points moved r²SCAN's shifts by at most 0.01 eV, or 2% of their mean size. Between gases, such shifts were within about 5% of those of PySCF with all electrons, though each metal had only two or three gases. No larger cell was tried, and no second code has repeated a film.", "lab_check": "Against hydroxyls' measured O 1s shifts in eight crystalline hydroxides and oxyhydroxides, r²SCAN's were 14% (0.16 eV) off on average, mostly too small, which passes our bar of 25%. LAK's and HSE06's were 12% off. In amorphous InGaZnO₄, ZnGa₂O₄ and ZnAl₂O₄, seven separations of O 1s from a metal's line, less the same in that metal's own oxide, were 92% (0.23 eV) off in r²SCAN, which misses that bar, though the sources themselves scatter by 0.1 to 0.3 eV. The shifts of metal–metal bonds in GaSe and InSe had the right sign and were 33% too small, but are too few for a test. No shift at a vacancy or a hydride was checked.", "series": "XPS shifts: pairs of H in oxygen vacancies in amorphous Ga–Zn oxide (Ga:Zn = 5:1)", "cell": {"name": "cell 3, site 162", "atoms_with_no_defect": "Ga60 Zn12 O102", "side_Å": 12.83, "film's_density_g/cm³": 5.2}, "charge": "+2", "hydrogen_is": "one H on metal and a hydroxyl", "metals_about_the_vacant_site_in_the_perfect_film": "Ga3", "atoms_within_4_Å_of_the_defect_or_described_below,_by_their_numbers_in_this_cell,_xyz_in_Å": "the vacant site: 0.47 0.29 0.11; H 173: 0.00 0.00 0.00; H 174: -2.78 -1.66 -0.23; O 148: -2.49 -0.77 0.08; Ga 57: -1.26 0.16 -1.09; O 120: -2.91 -3.22 -0.91; Ga 23: 0.49 -1.34 1.08; Ga 16: 1.68 1.59 1.12; O 165: 1.67 -0.01 2.03; O 96: 1.64 -1.76 -0.37; Ga 52: -2.59 -0.55 1.99; O 126: -1.83 1.81 -0.44; O 161: 1.84 2.42 -0.55; Ga 44: -1.34 -4.05 -0.35; Zn 69: -1.96 -2.53 -2.77; O 122: -0.86 -1.40 2.38; O 75: 0.22 2.68 1.74; O 77: -0.28 1.55 -2.46; Ga 25: -4.62 -3.88 -0.73; O 89: -3.56 -2.04 2.57; O 91: -1.37 -0.68 -2.69; Zn 66: 2.96 -0.71 -1.29; Ga 2: -1.54 2.34 1.27; Ga 0: 1.51 2.05 -2.31; O 113: -1.70 1.04 2.57; O 159: -0.02 -3.30 0.81; O 128: -4.42 -0.03 -2.73; O 149: -5.95 -2.70 -1.15; O 132: -0.44 -3.65 -1.88; O 104: 4.00 -0.03 0.23; O 102: 2.66 0.63 -2.68; O 137: -5.00 -4.12 1.15; Ga 49: -5.26 -2.65 2.19; O 73: -4.07 0.77 2.18; Ga 50: 1.29 -3.31 -1.34; O 162: 2.99 2.74 1.65; Zn 65: -6.05 -1.06 -2.17; Ga 56: -1.70 2.95 -1.94; O 107: -3.48 -2.31 -4.08", "atoms": [{"line": "O 1s of atom 148", "is": "a hydroxyl's O", "neighbours_(and_how_many_O_each_metal_has)": "Ga at 1.92 Å (5 O), Ga at 1.94 Å (4 O); H at 0.988 Å", "from_the_defect_Å": 0.99, "in_the_perfect_film": "Ga at 1.90 Å (5 O), Ga at 1.93 Å (5 O), Ga at 1.96 Å (5 O)", "moved_from_there_Å": 0.73, "initial-state_shift_in_r²SCAN_eV": 0.56, "of_which_the_change_from_the_perfect_film_eV": 1.06, "shift_with_the_hole_eV": {"r²SCAN": 1.17, "LAK": 1.3, "HSE06": 1.18}}, {"line": "Ga 2p of atom 57", "is": "the nearest metal to an H on metal", "neighbours": "O at 1.81, 1.86, 1.94 and 2.18 Å; H at 1.68 Å; nearest metal Ga at 2.95 Å", "from_the_defect_Å": 1.68, "in_the_perfect_film": "O at 1.86, 1.87, 1.90, 1.93 and 2.04 Å; nearest metal Ga at 2.71 Å", "moved_from_there_Å": 0.26, "initial-state_shift_in_r²SCAN_eV": 0.46, "of_which_the_change_from_the_perfect_film_eV": 0.7, "shift_with_the_hole_eV": {"r²SCAN": 0.32, "LAK": 0.33, "HSE06": 0.33}}], "other_atoms_within_4_Å": {"columns": "the atom (and its neighbours), its distance from the defect in Å, its initial-state shift in r²SCAN, and the change in that from the perfect film, in eV", "rows": ["O 120 (Ga2Zn) 1.72 0.53 0.22", "Ga 23 (4 O and 1 H, was 5 O) 1.79 0.81 0.96", "Ga 16 (4 O, was 5 O) 2.04 0.62 0.64", "O 165 (Ga3, was Ga2Zn) 2.29 0.67 0.94", "O 96 (Ga2Zn) 2.41 -0.01 0.26", "Ga 52 (5 O) 2.48 -0.04 0.01", "O 126 (Ga3) 2.61 0.42 0.21", "O 161 (Ga3) 2.61 0.21 0.70", "Ga 44 (4 O) 2.79 0.20 0.15", "Zn 69 (5 O) 2.81 0.06 -0.21", "O 122 (Ga2Zn) 2.89 -0.34 0.30", "O 75 (Ga3Zn) 2.90 0.98 0.25", "O 77 (Ga4) 2.93 0.34 0.01", "Ga 25 (4 O) 2.93 0.04 -0.01", "O 89 (Ga2Zn) 2.94 0.08 0.17", "O 91 (Ga2Zn) 3.00 -0.09 0.11", "Zn 66 (4 O) 3.03 0.11 0.04", "Ga 2 (4 O) 3.08 0.23 0.08", "Ga 0 (4 O) 3.17 -0.06 0.13", "O 113 (Ga3Zn) 3.25 -0.06 0.10", "O 159 (Ga3) 3.38 0.30 0.30", "O 128 (Ga2Zn) 3.40 -0.48 -0.06", "O 149 (Ga2Zn) 3.46 0.10 -0.08", "O 132 (Ga2Zn, was Ga3Zn) 3.49 -0.22 -0.28", "O 104 (Ga2Zn) 3.55 0.37 -0.10", "O 102 (Ga2Zn) 3.57 0.35 -0.01", "O 137 (Ga3) 3.59 0.19 -0.01", "Ga 49 (4 O) 3.60 0.34 -0.04", "O 73 (Ga3) 3.65 -0.33 0.02", "Ga 50 (4 O) 3.80 0.02 0.01", "O 162 (Ga3) 3.84 -0.09 0.27", "Zn 65 (4 O) 3.85 -0.20 -0.11", "Ga 56 (5 O) 3.92 -0.27 0.08", "O 107 (Ga2Zn2) 3.97 0.13 0.04"]}, "initial-state_shifts_in_r²SCAN_of_the_cell's_100_O_other_than_a_hydroxyl's": {"mean_change_from_the_perfect_film_of_the_21_within_4_Å_eV": 0.16, "greatest_eV": {"here": 0.98, "at_the_same_sites_in_the_perfect_film": 0.97}, "number_over_+0.8_eV": {"here": 3, "at_the_same_sites_in_the_perfect_film": 2}}, "rough_addition_to_the_shifts_beside_the_defect_if_it_were_alone,_with_no_background_or_free_carriers,_as_a_point_charge_in_the_film's_calculated_static_permittivity_eV": 0.48, "mean_seconds_for_one_hole_on_16_vCPUs,_with_the_last_two_starting_from_r²SCAN's_orbitals": {"the start in PBEsol": 245, "r²SCAN": 276, "LAK": 314, "HSE06": 3646}, "run_times": ["r²SCAN ground state, with core levels and field gradients, in VASP, 2 runs (174 to 175 atoms): 356 to 633 s each on 16 vCPUs (AMD EPYC, Intel Xeon).", "single points with a core hole in r²SCAN, then LAK, then HSE06, in VASP, 2 runs (175 atoms): 3,604 to 5,363 s each on 16 vCPUs (AMD EPYC).", "LAK ground state, with core levels and field gradients, in VASP (175 atoms): 670 s on 16 vCPUs (AMD EPYC).", "HSE06 ground state, with core levels and field gradients, in VASP (175 atoms): 3,267 s on 16 vCPUs (AMD EPYC)."]}